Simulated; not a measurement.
{"series": "Loss of L from AlEt3L as a neutral molecule, in the gas", "what_changes": "the ligand L", "about": "These values are gathered from the members' own records, and the series may have further members that aren't given here. A pair of members is compared in the methods that have both. The methods disagree on it if two put it in opposite orders, each by more than any stated margin, and it's otherwise too close to tell if one is within that margin. Signs are counted likewise. A percentage is null where the mean size is within the margin. Agreement between methods doesn't show that they're right.", "quantities": [{"quantity": "the reaction's enthalpy at 298 K, in kJ/mol", "methods_and_checks": ["Single points, in Gaussian bases, on PBE0-D3(BJ) structures, with shared vibrational and spin–orbit terms. CCSD(T) is in a triple-zeta basis, with MP2's correction to quadruple zeta. A member may never have been made. The check that follows covers only the members that are marked as within it. On 25 measured binding enthalpies of neutral ligands (mostly CO on transition metals, and amines and ethers on group 13), ωB97M-V is off by a mean of 13 kJ/mol (12%), and misses the marks that were set beforehand."], "members": [{"member": "AlEt3(C2H4) (L = C2H4, ethylene)", "note": "It's within the check. In the lowest form found, C2H4 is only loosely held, over 1.3 times the sum of the covalent radii from the centre.", "ωB97M-V": 36.3, "PBE0-D3(BJ)": 38.3, "r²SCAN-D4": 38.1, "ωB97M(2)": 32.7, "CCSD(T)": 32.6}, {"member": "AlEt3(CO) (L = CO, carbonyl)", "note": "It's within the check.", "ωB97M-V": 29.1, "PBE0-D3(BJ)": 39.5, "r²SCAN-D4": 44.0, "ωB97M(2)": 30.2, "CCSD(T)": 29.5}, {"member": "AlEt3(PH3) (L = PH3, phosphine)", "note": "It's within the check.", "ωB97M-V": 43.2, "PBE0-D3(BJ)": 52.5, "r²SCAN-D4": 48.8, "ωB97M(2)": 43.6, "CCSD(T)": 44.9}, {"member": "AlEt3(PMe3) (L = PMe3, trimethylphosphine)", "note": "It's within the check.", "ωB97M-V": 92.9, "PBE0-D3(BJ)": 105.3, "r²SCAN-D4": 100.1, "ωB97M(2)": 92.4, "CCSD(T)": 94.6}, {"member": "AlEt3(AsH3) (L = AsH3, arsine)", "note": "It's within the check.", "ωB97M-V": 35.3, "PBE0-D3(BJ)": 41.8, "r²SCAN-D4": 36.3, "ωB97M(2)": 35.5, "CCSD(T)": 36.6}, {"member": "AlEt3(NH3) (L = NH3, ammine)", "note": "It's within the check.", "ωB97M-V": 98.4, "PBE0-D3(BJ)": 100.8, "r²SCAN-D4": 101.5, "ωB97M(2)": 98.0, "CCSD(T)": 100.1}, {"member": "AlEt3(NH2Me) (L = NH2Me, methylamine)", "note": "It's within the check.", "ωB97M-V": 113.8, "PBE0-D3(BJ)": 113.9, "r²SCAN-D4": 115.5, "ωB97M(2)": 113.3, "CCSD(T)": 116.3}, {"member": "AlEt3(NHMe2) (L = NHMe2, dimethylamine)", "note": "It's within the check.", "ωB97M-V": 118.4, "PBE0-D3(BJ)": 116.4, "r²SCAN-D4": 117.6, "ωB97M(2)": 117.8, "CCSD(T)": 121.7}, {"member": "AlEt3(NMe3) (L = NMe3, trimethylamine)", "note": "It's within the check.", "ωB97M-V": 115.9, "PBE0-D3(BJ)": 110.8, "r²SCAN-D4": 112.9, "ωB97M(2)": 115.3, "CCSD(T)": 119.5}, {"member": "AlEt3(py) (L = py, pyridine)", "note": "It's within the check.", "ωB97M-V": 113.2, "PBE0-D3(BJ)": 113.7, "r²SCAN-D4": 116.3, "ωB97M(2)": 113.8, "CCSD(T)": 115.8}, {"member": "AlEt3(NCMe) (L = NCMe, acetonitrile)", "note": "It's within the check. ", "ωB97M-V": 73.0, "PBE0-D3(BJ)": 76.2, "r²SCAN-D4": 80.0, "ωB97M(2)": 73.1, "CCSD(T)": 74.3}, {"member": "AlEt3(OMe2) (L = OMe2, dimethyl ether)", "note": "It's within the check.", "ωB97M-V": 85.7, "PBE0-D3(BJ)": 79.6, "r²SCAN-D4": 83.3, "ωB97M(2)": 83.8, "CCSD(T)": 87.7}, {"member": "AlEt3(thf) (L = thf, tetrahydrofuran)", "note": "It's within the check.", "ωB97M-V": 99.1, "PBE0-D3(BJ)": 92.8, "r²SCAN-D4": 97.3, "ωB97M(2)": 96.9, "CCSD(T)": 100.7}, {"member": "AlEt3(SMe2) (L = SMe2, dimethyl sulfide)", "note": "It's within the check.", "ωB97M-V": 73.8, "PBE0-D3(BJ)": 78.8, "r²SCAN-D4": 76.7, "ωB97M(2)": 72.7, "CCSD(T)": 74.8}], "agreement": {"margin": 4.0, "all methods": {"on_each_member's_sign": {"agree": 14, "disagree": 0}, "on_each_pair's_order": {"agree": 76, "disagree": 4, "too_close_to_tell": 11}}, "PBE0-D3(BJ) against ωB97M-V": {"on_each_member's_sign": {"agree": 14, "disagree": 0}, "on_each_pair's_order": {"agree": 76, "disagree": 2, "too_close_to_tell": 13}, "mean_difference": 2.31, "mean_absolute_difference_as_percent_of_the_mean_size": 6.3, "mean_absolute_difference_in_changes_between_members_as_percent_of_their_mean_size": 18.8}, "r²SCAN-D4 against ωB97M-V": {"on_each_member's_sign": {"agree": 14, "disagree": 0}, "on_each_pair's_order": {"agree": 77, "disagree": 2, "too_close_to_tell": 12}, "mean_difference": 2.88, "mean_absolute_difference_as_percent_of_the_mean_size": 5.0, "mean_absolute_difference_in_changes_between_members_as_percent_of_their_mean_size": 13.9}, "ωB97M(2) against ωB97M-V": {"on_each_member's_sign": {"agree": 14, "disagree": 0}, "on_each_pair's_order": {"agree": 82, "disagree": 0, "too_close_to_tell": 9}, "mean_difference": -0.643, "mean_absolute_difference_as_percent_of_the_mean_size": 1.2, "mean_absolute_difference_in_changes_between_members_as_percent_of_their_mean_size": 3.7}, "CCSD(T) against ωB97M-V": {"on_each_member's_sign": {"agree": 14, "disagree": 0}, "on_each_pair's_order": {"agree": 83, "disagree": 0, "too_close_to_tell": 8}, "mean_difference": 1.5, "mean_absolute_difference_as_percent_of_the_mean_size": 2.5, "mean_absolute_difference_in_changes_between_members_as_percent_of_their_mean_size": 4.5}}}, {"quantity": "the length of the bond that breaks, in Å", "methods_and_checks": ["Relaxed in PBE0-D3(BJ), in the DFT code. On 33 measured gas-phase bond lengths, PBE0-D3(BJ) is off by a mean of 0.009 Å (0.5%), and passes the marks that were set beforehand."], "members": [{"member": "AlEt3(CO) (L = CO, carbonyl)", "PBE0-D3(BJ)": 2.194}, {"member": "AlEt3(PH3) (L = PH3, phosphine)", "PBE0-D3(BJ)": 2.585}, {"member": "AlEt3(PMe3) (L = PMe3, trimethylphosphine)", "PBE0-D3(BJ)": 2.495}, {"member": "AlEt3(AsH3) (L = AsH3, arsine)", "PBE0-D3(BJ)": 2.714}, {"member": "AlEt3(NH3) (L = NH3, ammine)", "PBE0-D3(BJ)": 2.071}, {"member": "AlEt3(NH2Me) (L = NH2Me, methylamine)", "PBE0-D3(BJ)": 2.061}, {"member": "AlEt3(NHMe2) (L = NHMe2, dimethylamine)", "PBE0-D3(BJ)": 2.07}, {"member": "AlEt3(NMe3) (L = NMe3, trimethylamine)", "PBE0-D3(BJ)": 2.085}, {"member": "AlEt3(py) (L = py, pyridine)", "PBE0-D3(BJ)": 2.048}, {"member": "AlEt3(NCMe) (L = NCMe, acetonitrile)", "PBE0-D3(BJ)": 2.051}, {"member": "AlEt3(OMe2) (L = OMe2, dimethyl ether)", "PBE0-D3(BJ)": 2.013}, {"member": "AlEt3(thf) (L = thf, tetrahydrofuran)", "PBE0-D3(BJ)": 1.98}, {"member": "AlEt3(SMe2) (L = SMe2, dimethyl sulfide)", "PBE0-D3(BJ)": 2.51}]}]}